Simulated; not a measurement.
{"formula": "Ba5Bi2OTe", "space_group": "P4/mmm", "property": "Seebeck coefficient against doping and temperature", "of": {"carriers": "holes"}, "method": {"name": "Boltzmann equation at a constant relaxation time, on r²SCAN's bands with spin–orbit coupling and without rVV10", "program": "The DFT code and BoltzTraP2 26.3.1", "known_error": "In our tests on 18 doped crystals with gaps under 1 eV in r²SCAN, it missed 76 measured coefficients by 24 μV/K in the median, and nine in ten by under 100. Our checks add no k-points between the lines that a note describes, so a value can occasionally be off by several times what they show, above all where many bands cross near an edge, as in a supercell."}, "notes": ["The undoped values hang on the gap, and the coefficient above all on the assumption that electrons and holes have the same relaxation time. At 300 K they hold only for a perfect crystal, since a real one's defects can outnumber so few carriers.", "Each mass is that of one parabolic band with as many holes and the same conductivity or Seebeck coefficient. Those are of the holes alone, and count the undoped crystal's own among them.", "While one sign of carrier conducts, the coefficient depends on how the relaxation time changes with energy, and not on its length. The second set of values has scattering in proportion to the density of states, which in doped crystals missed measurements by more, nearly always falling short, and sometimes had the wrong sign.", "The highest power factor is sought among the dopings of 10¹⁷ to 10²¹ per cm³ that give the coefficient the carriers' own sign, and leave the Fermi level within 0.5 eV of the gap.", "Doping only moves the Fermi level in the static crystal's bands, which is crude at 10²¹ per cm³. Phonon drag and polarons are left out, and whether the crystal can be so doped or so heated isn't calculated.", "The remaining notes are on the crystal's structure and ground state.", "The ground state's two gaps alone don't show whether spin–orbit coupling has inverted the bands.", "Without spin–orbit coupling, the gap in r²SCAN+rVV10 of a compound of Pb, Bi or Po can be far wider than the real one, as it is in PbTe and Bi₂Te₃.", "With spin–orbit coupling a gap in r²SCAN+rVV10 is usually too narrow, unless the bands are inverted, so it needn't be nearer the real one than the gap without."], "caution": "Some of these results are doubtful; see the notes after them.", "values": {"net_doping_per_cm3": [1e+18, 1e+19, 1e+20, 1e+21], "seebeck_coefficient_microvolt_per_K": {"300 K": [326, 148, 27, null], "600 K": [183, 211, 65, null], "900 K": [66, 172, 105, null]}, "seebeck_coefficient_with_scattering_by_density_of_states_microvolt_per_K": {"300 K": [264, 103, -2, null], "600 K": [172, 165, 12, null], "900 K": [105, 148, 36, null]}, "seebeck_coefficient_by_axis_microvolt_per_K": {"a": {"300 K": [327, 149, 26, null], "600 K": [192, 211, 61, null], "900 K": [75, 174, 98, null]}, "c": {"300 K": [264, 81, 160, null], "600 K": [-182, 205, 269, null], "900 K": [-160, 98, 284, null]}}, "conductivity_over_relaxation_time_1e18_per_ohm_m_s": {"300 K": [0.17, 1.5, 8.9, null], "600 K": [0.3, 1.3, 8.2, null], "900 K": [0.98, 1.4, 7.4, null]}, "conductivity_over_relaxation_time_by_axis_1e18_per_ohm_m_s": {"a": {"300 K": [0.25, 2.3, 13, null], "600 K": [0.44, 1.9, 12, null], "900 K": [1.4, 2.1, 11, null]}, "c": {"300 K": [0.0078, 0.05, 0.21, null], "600 K": [0.022, 0.039, 0.5, null], "900 K": [0.11, 0.1, 0.8, null]}}, "undoped_seebeck_coefficient_microvolt_per_K": {"300 K": 116, "600 K": 72, "900 K": 45}, "undoped_seebeck_coefficient_with_scattering_by_density_of_states_microvolt_per_K": {"300 K": 103, "600 K": 92, "900 K": 94}, "undoped_seebeck_coefficient_by_axis_microvolt_per_K": {"a": {"300 K": 134, "600 K": 85, "900 K": 54}, "c": {"300 K": -341, "600 K": -277, "900 K": -184}}, "undoped_conductivity_over_relaxation_time_1e18_per_ohm_m_s": {"300 K": 0.0089, "600 K": 0.25, "900 K": 0.96}, "undoped_conductivity_over_relaxation_time_by_axis_1e18_per_ohm_m_s": {"a": {"300 K": 0.013, "600 K": 0.37, "900 K": 1.4}, "c": {"300 K": 0.001, "600 K": 0.027, "900 K": 0.11}}, "undoped_carriers_of_each_sign_per_cm3": {"300 K": 3.1e+16, "600 K": 1.1e+18, "900 K": 5.6e+18}, "fermi_level_below_the_valence_band_top_eV": {"300 K": [-0.03, 0.05, 0.24, null], "600 K": [-0.1, 0.01, 0.22, null], "900 K": [-0.1, -0.04, 0.19, null]}, "conductivity_mass_in_electron_masses": {"300 K": [0.17, 0.18, 0.32, null], "600 K": [0.21, 0.22, 0.34, null], "900 K": [0.27, 0.27, 0.38, null]}, "seebeck_mass_in_electron_masses": {"300 K": [0.27, 0.28, 0.19, null], "600 K": [0.26, 0.26, 0.24, null], "900 K": [0.26, 0.26, 0.28, null]}, "highest_power_factor_over_relaxation_time_1e10_W_per_m_K2_s": {"300 K": 3.4, "600 K": 6.4, "900 K": 8.8}, "doping_at_that_power_factor_per_cm3": {"300 K": 9e+18, "600 K": 2e+19, "900 K": 5e+19}, "seebeck_coefficient_at_that_power_factor_microvolt_per_K": {"300 K": 154, "600 K": 165, "900 K": 143}, "gap_of_these_bands_eV": 0.25}, "structure": {"cell": {"a": 5.224, "c": 12.808}, "sites": [["Ba", "1a", 0, 0, 0], ["Ba", "2e", 0, 0.5, 0.5], ["Ba", "2h", 0.5, 0.5, 0.2615], ["Bi", "2g", 0, 0, 0.2948], ["O", "1d", 0.5, 0.5, 0.5], ["Te", "1c", 0.5, 0.5, 0]], "relaxed_in": "r²SCAN+rVV10", "starting_structure": "a calculated one from the Alexandria database"}, "ground_state": {"method": "r²SCAN+rVV10", "program": "dft", "energy_above_hull_meV_per_atom": 32, "magnetic_order": "none"}, "notes_on_the_results": {"notes": ["The undoped crystal's own electrons and holes change the coefficient by 10 μV/K or more up to 10¹⁸ per cm³ at 600 K and up to 10¹⁹ at 900 K, and the second set's often at heavier doping and lower temperature too. Those values hang on the gap, and on giving electrons and holes the same relaxation time. r²SCAN usually makes a gap too narrow. HSE06 gives these bands a gap of 0.39 eV.", "The bands have a gap of 0.25 eV, against a gap of 0.76 eV without spin–orbit coupling.", "The sums count the calculated bands' states within 1.2 eV of the band edges, with BoltzTraP2's limit on the Fermi function's argument (fd._FD_XMAX) set to 60. For the second set, our script finds the mean squared velocity at each energy in bins of 0.005 meV, on up to eight randomly shifted k-meshes.", "BoltzTraP2 interpolated the bands from 191 k-points that symmetry leaves distinct, and misses further points near the edges by about 2 meV. The crystal's lattice planes lie up to 12.8 Å apart, so each k-point near a band edge was put on a line of 16 across the zone, at right angles to those planes. As a check, the sums were repeated with lines of half as many, and with a Fourier series that is smoother from one line to the next, and on a coarser mesh of the interpolated bands, each time with other random shifts. That changes the given tables of Seebeck coefficients and conductivities by 5% or less, with a coefficient's size taken as at least 86 μV/K and at most 500.", "A null Seebeck coefficient at one doping is where the Fermi level would lie over 0.5 eV beyond the gap, which wasn't calculated.", "The values without an axis are for grains of all orientations side by side. It can conduct under 5% as well along c as it does at best, so the coefficient there is of little use, and a few carriers of the other sign can set it."]}, "run_times": {"this_property": ["r²SCAN single point, 2 runs (9 atoms): 10 s (32 k-points) and 13 s (100 k-points) on 4 vCPUs (AMD EPYC).", "r²SCAN single point with band energies, 4 runs (9 atoms, 72 k-points): from 13 s (bands at 6 k-points) to 31 s (bands at 55 k-points) on 4 vCPUs (AMD EPYC), summing to 73 s.", "r²SCAN+SOC single point with band energies, 4 runs (9 atoms, 64 k-points): from 10 s (bands at 18 k-points) to 17 s (bands at 14 k-points) on 16 vCPUs, summing to 52 s.", "r²SCAN+SOC single point with band energies (9 atoms, 64 k-points, bands at 141 k-points): 1.8 min on 16 vCPUs (Intel Xeon).", "BoltzTraP2, band interpolation and Boltzmann transport, 4 runs (9 atoms, 11 bands): from 13 s to 26 s (both of those: 191 irreducible k-points) on 4 vCPUs (AMD EPYC), summing to 72 s.", "Together these used 54 vCPU-minutes."]}}